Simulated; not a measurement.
{"formula": "Ca3(BH4)3(BO3)", "space_group": "Cmc2_1", "property": "refractive index and optical absorption", "method": {"name": "r²SCAN by independent particles, moved to HSE06's gap, without excitons, local fields, phonons or spin–orbit coupling", "program": "dft", "known_error": "In our tests on 54 crystals with direct gaps over 1.2 eV, it missed the refractive index measured below the gap by 3% on average, while Abbe numbers were about a quarter too high, and absorption near the edge was often only half the measured."}, "notes": ["The onsets share the error of HSE06's gap. In our tests on 19 crystals other than halides to which it gave over 6 eV, HSE06 missed the measured gap, mostly an edge of absorption, by 0.65 eV on average, and was usually too narrow.", "The remaining notes are on the crystal's structure and ground state.", "The gap in r²SCAN is typically 20 to 30% too narrow, by our tests."], "structure": {"cell": {"a": 8.937, "b": 7.999, "c": 11.748}, "sites": [["Ca", "4a", 0, 0.0793, 0], ["Ca", "8b", 0.2318, 0.2217, 0.2684], ["H", "4a", 0, 0.3508, 0.7928], ["H", "4a", 0, 0.4105, 0.3339], ["H", "8b", 0.1088, 0.4879, 0.1932], ["H", "8b", 0.1245, 0.2405, 0.4523], ["H", "8b", 0.1623, 0.3356, 0.979], ["H", "8b", 0.1799, 0.1238, 0.5945], ["H", "8b", 0.2442, 0.3575, 0.5643], ["B", "4a", 0, -0.001, 0.7758], ["B", "4a", 0, 0.4931, 0.754], ["B", "8b", 0.2235, 0.2213, 0.5216], ["O", "4a", 0, 0.1233, 0.1932], ["O", "8b", 0.1329, 0.0485, 0.8241]], "relaxed_in": "r²SCAN", "starting_structure": "a calculated one from the Materials Project"}, "values": {"refractive_index_at_long_wavelengths": 1.66, "electronic_permittivity": 2.75, "refractive_index_at_589_nm": 1.68, "refractive_index_at_589_nm_by_polarisation": {"along a": 1.69, "along b": 1.67, "along c": 1.68}, "birefringence_at_long_wavelengths": 0.016, "birefringence_at_589_nm": 0.017, "abbe_number": 52, "onset_of_direct_absorption_at_1_per_μm_eV": 7.25, "onset_above_band_gap_eV": 0.86, "onset_of_direct_absorption_at_10_per_μm_eV": 7.86, "direct_absorption_at_589_nm_per_μm": 0, "efficiency_of_an_ideal_solar_cell_0.5_μm_thick_by_direct_absorption_percent": 0.0}, "ground_state": {"method": "r²SCAN", "program": "dft", "energy_above_hull_meV_per_atom": 0, "magnetic_order": "none"}, "notes_on_the_results": {"notes": ["Every transition is moved up by 1.17 eV, which makes the least direct gap 6.39 eV, as in HSE06. That is also its band gap.", "The transition across r²SCAN's least direct gap, at Γ, is forbidden or nearly so: its Kane energy 2|p|²/m is under 0.01 eV. The first transition at that point whose mean Kane energy is 1 eV or more lies 1.61 eV higher.", "Direct absorption that is under 1 per μm, but can still matter in a thick piece, begins at the least direct gap of 6.39 eV.", "Some polarisation reaches 1 per μm at 7.18 eV, and at 7.36 eV all of them do, a spread of 0.18 eV. By axis, it is first reached at 7.18 eV along a, 7.36 eV along b and 7.19 eV along c.", "Up to 13 eV, the mean ε₂, smoothed, has a peak of 5.0 at 9.6 eV."]}, "run_times": {"this_property": ["HSE06 single point with band energies (44 atoms, 16 k-points, bands at 3 k-points): 17 s on 16 vCPUs (AMD EPYC).", "r²SCAN single point with independent-particle optics, 2 runs (44 atoms, 48 k-points): 16 s (1 k-point for the optics, 101 empty bands) and 3.3 min (134 empty bands) on 16 vCPUs (AMD EPYC).", "Together these used 62 vCPU-minutes."]}}